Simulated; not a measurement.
{"material": "amorphous Sb₂₂Ag₉Te₆₉", "family": "selector and phase-change alloys", "design": {"base": "Te", "second": "Sb", "second_percent": 22, "third": "Ag", "third_percent": 9, "fourth": null, "fourth_percent": 0}, "nominal_atomic_percent": {"Ag": 9.0, "Sb": 22.0, "Te": 69.0}, "method": "One cell of this glass, which learned potentials quenched from the melt and DFT then relaxed. One cell's values scatter about the glass's. The melts were cooled under a load, which was chosen to bring six trial glasses near their measured densities. So fast a quench leaves more disorder than a real glass has, and the composition may really crystallise or unmix. VASP then calculated the cells in r²SCAN+rVV10 at one k-point, without spin. A cell counts as relaxed if no force is over 0.15 eV/Å. A learned potential proposes how the ions follow a strain or a field, and directions in which it slides are pinned. That can leave one cell's modulus a fifth too high. The moduli are Voigt's averages, an upper bound. Neighbours are counted within 0.4 Å of the sum of their covalent radii but not across four-membered rings, and their means are over the atoms. The mean bond length averages each kind of bond's median. The formation energy is from the elements' crystals and molecules, whose runs had their own cutoff and k-meshes, with no correction. The electrons' responses are plain r²SCAN's. The spectrum is of independent electrons on a finer mesh, with the empty bands raised by HSE06's shift. Tauc's line is fitted where α is 100,000 to 400,000 per cm. The index is at 1550 nm, from that spectrum alone. The index leaves out the defects' absorption, below the Tauc gap or under 0.25 eV in r²SCAN. A nearly gapless cell's index can be a fifth from the others'.", "check_against_measurements": {"summary": "Against measurements on chalcogenide films and glasses, this method's mean error, and its root-mean-square error in a change, were: density 3% low and 4% (32 cases, and 1 with no value); Young's modulus 14% low and 20% (32 cases); index 7% high and 11% (18 cases); dielectric constant κ 4% high and 24% (8 cases, and 2 with no value); Tauc gap 22% low and 29% (27 cases). Over amorphous materials of all sorts, they were 1% high and 2% for 50 bond lengths, and 1% high and 13% for 53 coordination numbers. Between like materials the Tauc gap did no better than predicting no change. There were too few cases to judge dielectric constant κ. No formation energy or thermal conductivity was compared.", "properties": {"density": {"bar": "met", "least_change_taken_as_resolved": "10%"}, "Young's modulus": {"bar": "missed, with an error in a change of 20%, against a bar of 13% and 44% for predicting no change", "least_change_taken_as_resolved": "22%"}, "refractive index": {"bar": "missed, with an error in a change of 11%, against a bar of 3.5% and 22% for predicting no change", "least_change_taken_as_resolved": "13%"}, "mean bond length": {"bar": "missed, with an error in a change of 2.7% among films, against a bar of 2% and 22% for predicting no change", "least_change_taken_as_resolved": "4%"}, "mean coordination number": {"bar": "missed, with an error in a change of 13% (15% among films), against a bar of 10% and 69% for predicting no change", "least_change_taken_as_resolved": "17%"}}, "failed": {"Tauc gap, between like materials": "an error in a change of 29%, against a bar of 9% and 24% for predicting no change"}}, "atoms_in_the_cell": {"Ag": 9, "Sb": 21, "Te": 67}, "density_g_per_cm3": 6.188, "youngs_modulus_gpa": 23.795, "mean_coordination": 2.948, "mean_bond_length_angstrom": 2.877, "formation_energy_ev_per_atom": 0.038, "bulk_modulus_gpa": 20.526, "shear_modulus_gpa": 9.104, "failures": [], "structure_from_the_learned_potential": {"cubic_cell_side_angstrom": 14.66, "positions_angstrom": {"Ag": [[9.959, 2.247, 12.535], [1.805, 8.659, 12.982], [11.483, 6.426, 6.088], [4.11, 0.892, 5.285], [3.234, 9.838, 2.482], [12.419, 0.958, 0.699], [6.81, 10.459, 8.926], [13.541, 4.639, 9.724], [2.615, 3.423, 1.312]], "Sb": [[0.684, 0.422, 10.265], [11.044, 12.456, 7.792], [11.992, 9.945, 4.224], [8.371, 1.913, 0.777], [7.918, 9.011, 2.858], [12.825, 10.712, 10.939], [5.142, 6.901, 0.516], [14.215, 5.118, 2.659], [14.596, 11.912, 2.584], [2.74, 6.719, 9.092], [6.035, 8.018, 6.314], [4.465, 12.326, 13.943], [0.43, 13.214, 13.515], [10.543, 4.958, 8.898], [11.204, 7.62, 0.549], [3.205, 5.481, 12.061], [7.038, 5.277, 3.401], [2.678, 6.329, 4.79], [0.173, 13.514, 6.524], [5.786, 5.126, 9.208], [9.729, 8.811, 10.864]], "Te": [[14.604, 9.493, 5.432], [2.652, 0.013, 7.714], [2.226, 11.675, 4.367], [14.377, 5.824, 5.645], [2.62, 0.261, 12.783], [4.883, 2.365, 9.656], [8.115, 9.464, 13.111], [10.194, 10.084, 1.545], [13.176, 0.425, 8.221], [11.754, 8.319, 8.063], [0.105, 1.434, 4.361], [8.355, 4.667, 12.184], [13.852, 3.412, 6.993], [12.433, 12.779, 4.304], [13.791, 8.17, 11.989], [8.159, 11.553, 4.444], [1.18, 7.81, 2.805], [11.625, 2.741, 10.3], [5.271, 12.723, 10.21], [3.398, 12.006, 8.335], [0.196, 14.491, 1.519], [5.301, 4.123, 1.108], [10.633, 6.252, 11.943], [5.494, 5.006, 6.427], [9.143, 11.872, 9.8], [9.559, 14.371, 6.365], [1.262, 3.33, 10.471], [2.995, 8.408, 6.745], [2.182, 6.42, 14.573], [13.521, 9.212, 0.153], [8.108, 6.471, 1.011], [11.314, 13.788, 11.557], [10.011, 14.455, 1.622], [4.903, 3.26, 12.473], [4.969, 7.81, 3.616], [7.367, 14.189, 8.13], [3.956, 14.437, 1.196], [8.138, 3.482, 9.56], [2.751, 9.213, 10.449], [5.387, 9.724, 11.595], [6.48, 1.365, 2.847], [6.208, 1.8, 6.901], [7.924, 12.674, 13.103], [12.576, 2.696, 3.062], [8.584, 2.899, 3.93], [7.482, 0.867, 12.912], [5.614, 10.425, 1.033], [2.45, 2.868, 4.023], [2.014, 3.327, 7.761], [7.785, 12.607, 1.245], [14.478, 7.161, 9.145], [2.074, 10.916, 14.649], [10.826, 3.744, 6.325], [6.019, 11.111, 6.218], [10.103, 10.028, 6.478], [11.249, 3.527, 0.16], [7.822, 7.753, 9.0], [12.002, 11.678, 13.445], [8.736, 7.229, 4.995], [11.811, 6.547, 3.101], [13.375, 0.795, 12.497], [1.004, 2.716, 13.874], [5.682, 6.99, 12.316], [14.545, 11.009, 7.829], [13.649, 4.852, 14.225], [0.682, 12.052, 10.83], [4.512, 13.304, 3.706]]}}, "structure_relaxed_by_dft": {"cubic_cell_side_angstrom": 14.799, "positions_angstrom": {"Ag": [[10.01, 2.346, 12.626], [1.936, 8.71, 13.354], [11.499, 6.45, 6.301], [4.002, 0.854, 5.11], [3.259, 9.838, 2.498], [12.747, 0.602, 0.74], [6.875, 10.655, 9.335], [13.589, 4.442, 9.929], [2.612, 3.119, 1.313]], "Sb": [[0.741, 0.389, 10.347], [11.322, 12.674, 7.489], [12.235, 10.11, 4.102], [8.497, 1.91, 0.841], [7.868, 9.107, 2.919], [13.0, 10.918, 11.114], [5.036, 6.825, 0.694], [14.132, 5.181, 2.533], [0.018, 12.127, 2.575], [2.527, 6.861, 9.283], [6.062, 7.966, 6.487], [4.581, 12.364, 14.034], [0.453, 13.415, 13.695], [10.744, 4.918, 8.912], [11.209, 7.742, 0.581], [3.051, 5.429, 12.296], [7.114, 5.298, 3.537], [2.555, 6.384, 4.939], [0.266, 13.681, 6.448], [5.606, 4.905, 9.483], [9.927, 9.076, 10.87]], "Te": [[14.759, 9.625, 5.562], [2.692, 14.644, 7.856], [2.167, 11.678, 4.454], [14.438, 5.773, 5.554], [2.647, 0.319, 12.777], [5.07, 2.118, 9.311], [8.222, 9.596, 13.212], [10.161, 10.204, 1.56], [13.297, 0.357, 8.207], [11.995, 8.537, 7.994], [14.661, 1.559, 4.402], [8.787, 5.095, 12.429], [14.043, 3.285, 6.91], [12.638, 12.973, 4.354], [13.991, 8.318, 12.216], [8.159, 11.815, 4.439], [1.096, 7.943, 3.035], [11.604, 2.597, 10.335], [5.455, 12.849, 10.292], [3.602, 12.02, 8.419], [0.456, 14.779, 1.818], [5.262, 4.074, 1.317], [11.099, 6.65, 11.938], [5.786, 5.076, 6.6], [9.299, 12.296, 9.558], [9.615, 14.51, 6.114], [1.31, 3.245, 10.34], [2.954, 8.452, 6.926], [2.106, 6.37, 0.001], [13.587, 9.266, 0.196], [8.038, 6.67, 1.145], [11.475, 13.831, 11.652], [10.205, 14.584, 1.59], [5.052, 3.437, 12.509], [4.977, 7.962, 3.805], [7.667, 14.371, 8.111], [4.157, 14.583, 1.122], [8.177, 3.783, 9.986], [2.774, 9.205, 10.753], [5.588, 9.562, 11.959], [6.583, 1.234, 2.879], [6.105, 1.736, 6.697], [7.942, 12.829, 13.219], [12.372, 2.811, 2.541], [8.605, 2.889, 3.968], [7.624, 0.922, 13.074], [5.704, 10.602, 1.137], [2.313, 2.84, 4.072], [2.07, 3.173, 7.593], [7.899, 12.773, 1.291], [14.466, 6.98, 9.428], [2.125, 11.039, 0.1], [10.928, 3.758, 6.356], [6.059, 11.542, 6.244], [10.323, 10.1, 6.313], [11.172, 3.785, 0.078], [7.955, 8.107, 9.135], [12.153, 11.799, 13.638], [8.75, 7.359, 5.087], [11.845, 6.751, 3.17], [13.451, 0.831, 12.709], [1.108, 2.725, 13.845], [5.603, 6.803, 12.605], [14.635, 11.252, 7.883], [13.716, 4.903, 14.21], [0.801, 12.151, 11.176], [4.448, 13.356, 3.65]]}}, "run_times": ["melt and quench on the learned potential PET-MAD-S 1.6 (with VASP's single points, to correct its pressure), 6 runs (97 to 103 atoms): 4,858 to 7,178 s each on 4 vCPUs (AMD EPYC, Intel Xeon).", "r²SCAN+rVV10 relaxation in VASP, 6 runs (97 to 103 atoms): 1,146 to 2,031 s each on 16 vCPUs (AMD EPYC).", "r²SCAN response to a field in VASP, with no result, 3 runs: 110 to 197 s each on 16 vCPUs (AMD EPYC).", "r²SCAN+rVV10 elastic constants in VASP, 6 runs (97 to 103 atoms): 1,099 to 1,792 s each on 16 vCPUs (AMD EPYC, Intel Xeon).", "HSE06 levels in VASP, 4 runs (97 to 103 atoms): 269 to 327 s each on 16 vCPUs (AMD EPYC, Intel Xeon).", "r²SCAN optical spectrum in VASP, 4 runs (97 to 103 atoms): 590 to 815 s each on 16 vCPUs (AMD EPYC).", "r²SCAN response to a field in VASP (97 atoms): 10,049 s on 16 vCPUs (AMD EPYC)."]}